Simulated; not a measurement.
{"formula": "Ag2NiInF7", "space_group": "Imma", "property": "lattice thermal conductivity", "of": {"temperature_K": 300}, "method": {"name": "harmonic phonons by finite displacements in r²SCAN+U", "program": "Our DFT code for the forces and phonopy 4.13 for the interpolation, with our own scripts for the force constants and sums", "known_error": "In our tests of r²SCAN, 11 of 136 crystals with a measured structure had an imaginary mode, and in 7 crystals whose lowest mode was at 20i to 73i cm⁻¹, VASP's lay within 9 cm⁻¹ of it."}, "notes": ["Wavevectors q are in the reciprocal axes of the conventional cell. After ≡ comes the shortest equivalent one.", "The remaining notes are on the crystal's structure and ground state.", "In our tests on five chlorides and bromides, the gap in r²SCAN with a U was up to 1.5 eV too narrow. We have tested no fluoride, whose gap may be several eV too narrow.", "r²SCAN+U can choose the wrong magnetic order, or give one to a crystal that really has none."], "structure": {"cell": {"a": 7.505, "b": 10.6, "c": 7.796}, "sites": [["Ag", "4a", 0, 0, 0], ["Ag", "4c", 0.25, 0.25, 0.25], ["Ni", "4d", 0.25, 0.25, 0.75], ["In", "4b", 0, 0, 0.5], ["F", "4e", 0, 0.25, 0.8262], ["F", "8h", 0, 0.1007, 0.2687], ["F", "16j", 0.2072, 0.1189, 0.5683]], "relaxed_in": "r²SCAN+U (U = 2.4 eV on Ni)", "starting_structure": "a calculated one from the Materials Project"}, "values": {"conductivity_W_per_m_K": null}, "ground_state": {"method": "r²SCAN+U", "program": "our DFT code", "energy_above_hull_meV_per_atom": 12, "magnetic_order": "antiferromagnetic"}, "notes_on_the_results": {"notes": ["No conductivity was calculated, since the Boltzmann equation needs every phonon to be real.", "There are imaginary modes at 5 of the 5 wavevectors that were calculated. The lowest calculated mode is 44i cm⁻¹ at the zone-boundary point q = (0, 0, 1) ≡ (0, 1, 0). It has 60% of its kinetic energy on Ag and 32% on F, and moves the atoms mostly along b. F moves furthest. So the crystal would distort at 0 K, unless zero-point motion prevents it. Heat can make such a structure stable, which harmonic phonons can't show."]}, "run_times": {"this_property": ["Our DFT code, r²SCAN+U single point, 93 runs (spin-polarised): from 17 s (22 atoms, 4×4×4 k-mesh) to 1.8 min (44 atoms, 32 k-points) on 16 vCPUs, summing to 95 min.", "Our DFT code, PBEsol+U single point (22 atoms, 3×3×3 k-mesh, spin-polarised): 20 s on 4 vCPUs (AMD EPYC).", "Our DFT code, PBEsol+U single point (22 atoms, 5×5×5 k-mesh, spin-polarised): 18 s on 16 vCPUs (AMD EPYC).", "Our DFT code, PBEsol+U relaxation (22 atoms, 3×3×3 k-mesh, spin-polarised, 5 steps): 16 s on 16 vCPUs (AMD EPYC).", "Our DFT code, PBEsol+U single point with band energies, 2 runs (22 atoms, 5×5×5 k-mesh, spin-polarised): 19 s (bands at 15 k-points) and 28 s (bands at 78 k-points) on 16 vCPUs.", "Our DFT code, PBEsol+U DFPT permittivity and Born charges with their ground state (22 atoms, 72 k-points, further k-points of its own for the field's response, spin-polarised): 2.9 min on 16 vCPUs (AMD EPYC).", "phonopy, phonon spectrum and thermal properties from given force constants (22 atoms): 7 s on 4 vCPUs (AMD EPYC).", "phonopy, phonon density of states from given force constants (22 atoms): 4 s on 4 vCPUs (AMD EPYC).", "Together these used 27 vCPU-hours."]}}